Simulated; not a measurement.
{"material": "amorphous In₄₉Sn₃₇Ga₁₄ oxide", "family": "amorphous oxide semiconductors", "design": {"base": "In", "second": "Ga", "second_percent": 14, "third": "Sn", "third_percent": 37, "fourth": null, "fourth_percent": 0}, "nominal_atomic_percent": {"Ga": 5.21, "In": 18.25, "O": 62.76, "Sn": 13.78}, "method": "One cell of this glass, which learned potentials quenched from the melt and DFT then relaxed. One cell's values scatter about the glass's. Springs kept the hot anions from pairing. So fast a quench leaves more disorder than a real glass has, and the composition may really crystallise or unmix. VASP then calculated the cells in r²SCAN+rVV10 at one k-point, without spin. A cell counts as relaxed if no force is over 0.15 eV/Å. A learned potential proposes how the ions follow a strain or a field, and directions in which it slides are pinned. That can leave one cell's modulus a fifth too high. The moduli are Voigt's averages, an upper bound. Neighbours are counted within 1.32 times the cation's usual distance to its three nearest anions, and their means are over the cations. The mean bond length averages each kind of bond's median. The formation energy is from the elements' crystals and molecules, whose runs had their own cutoff and k-meshes, with no correction. The electrons' responses are plain r²SCAN's. ε∞ is from our DFT code, by perturbation theory on a 3×3×3 mesh, with the cells as VASP had relaxed them. The ions' part of κ is VASP's, with Born charges from a finite field at one k-point. The spectrum is VASP's, of independent electrons on a 3×3×3 mesh, with the empty bands raised by HSE06's shift. Tauc's line is fitted where α is 30,000 to 200,000 per cm, and no gap is given where it ends well below the cells' lowest transitions. The index is at 633 nm, from our DFT code's ε∞, with that spectrum's dispersion.", "check_against_measurements": {"summary": "Against measurements on dense films and bulk glasses of oxides and oxynitrides, this method's mean error, and its root-mean-square error in a change, were: density 1% low and 5% (45 cases); Young's modulus 18% low and 21% (29 cases); index 1% high and 3% (34 cases); dielectric constant κ 3% low and 37% (76 cases); Tauc gap 13% low and 23% (31 cases, and 1 with no value). Over amorphous materials of all sorts, they were 1% high and 2% for 50 bond lengths, and 1% high and 13% for 53 coordination numbers. No formation energy or thermal conductivity was compared. Those cases had ε∞ from VASP's finite field at one k-point, so the index and κ with our DFT code's ε∞ haven't been compared with measurements.", "properties": {"density": {"bar": "met", "least_change_taken_as_resolved": "12%"}, "Young's modulus": {"bar": "missed, with an error in a change of 21% (23% among films), against a bar of 11% and 64% for predicting no change", "least_change_taken_as_resolved": "26%"}, "refractive index": {"bar": "missed, with an error in a change of 4.1% among films, against a bar of 3.5% and 19% for predicting no change", "least_change_taken_as_resolved": "7%"}, "dielectric constant κ": {"bar": "missed, with an error in a change of 37% (45% among films), against a bar of 15% and 90% for predicting no change", "least_change_taken_as_resolved": "57%"}, "mean bond length": {"bar": "missed, with an error in a change of 2.7% among films, against a bar of 2% and 22% for predicting no change", "least_change_taken_as_resolved": "4%"}, "mean coordination number": {"bar": "missed, with an error in a change of 13% (15% among films), against a bar of 10% and 69% for predicting no change", "least_change_taken_as_resolved": "17%"}}}, "atoms_in_the_cell": {"Ga": 5, "In": 19, "O": 64, "Sn": 14}, "density_g_per_cm3": 6.594, "youngs_modulus_gpa": 112.772, "mean_coordination": 5.658, "mean_bond_length_angstrom": 2.1, "formation_energy_ev_per_atom": -1.805, "static_dielectric_constant": 15.441, "refractive_index": 2.136, "bulk_modulus_gpa": 108.039, "shear_modulus_gpa": 42.522, "electronic_dielectric_constant": 4.318, "hse06_gap_between_levels_at_gamma_ev": 2.31, "failures": [], "structure_from_the_learned_potential": {"cubic_cell_side_angstrom": 10.97, "positions_angstrom": {"Ga": [[9.938, 1.218, 10.026], [5.998, 8.566, 8.508], [3.83, 10.184, 7.27], [1.009, 4.487, 7.599], [8.848, 0.012, 1.986]], "In": [[0.708, 9.31, 8.93], [3.51, 8.64, 0.339], [3.83, 3.53, 8.899], [6.986, 2.836, 0.427], [9.03, 5.275, 1.647], [8.851, 2.471, 3.67], [4.507, 2.004, 5.192], [1.862, 1.548, 6.548], [9.534, 0.074, 6.88], [1.359, 7.784, 6.0], [1.17, 4.13, 4.053], [8.413, 8.95, 10.819], [9.088, 4.535, 9.383], [5.072, 7.56, 5.479], [5.726, 5.926, 10.911], [9.28, 4.935, 6.036], [1.09, 3.955, 10.865], [3.314, 10.035, 3.729], [10.219, 7.782, 3.79]], "O": [[7.904, 3.768, 5.021], [5.322, 0.208, 4.008], [10.351, 8.331, 10.309], [9.187, 6.932, 5.376], [7.823, 8.893, 8.842], [7.749, 3.764, 2.288], [0.835, 9.126, 4.535], [7.29, 9.772, 1.776], [2.529, 5.064, 9.593], [1.416, 6.292, 7.438], [4.943, 10.035, 8.97], [5.275, 5.015, 9.088], [4.159, 6.369, 6.996], [6.802, 7.708, 0.336], [5.367, 9.253, 6.641], [9.621, 9.733, 3.187], [2.542, 8.767, 7.564], [5.567, 2.261, 9.108], [8.325, 0.782, 5.005], [3.969, 1.413, 2.055], [3.179, 10.957, 5.619], [10.81, 0.211, 8.661], [10.192, 4.215, 3.273], [0.024, 3.721, 8.927], [2.504, 2.508, 4.702], [6.365, 8.648, 4.193], [0.133, 0.809, 5.685], [7.508, 1.323, 2.254], [9.254, 10.828, 0.194], [1.909, 7.862, 10.02], [3.211, 4.938, 3.481], [8.811, 2.636, 10.421], [5.258, 3.394, 6.707], [7.176, 6.303, 2.682], [0.497, 1.827, 0.014], [3.139, 0.729, 8.105], [6.01, 5.749, 5.235], [6.761, 7.105, 7.437], [9.872, 7.203, 1.857], [2.896, 10.625, 10.876], [1.047, 6.468, 4.192], [8.449, 1.313, 8.093], [10.621, 8.745, 7.197], [1.911, 3.11, 1.834], [1.76, 0.046, 2.72], [5.93, 0.886, 0.159], [2.425, 3.328, 7.414], [5.873, 0.881, 6.444], [4.476, 6.986, 1.618], [5.206, 4.077, 0.927], [9.459, 6.028, 7.893], [1.854, 8.286, 1.729], [5.33, 3.184, 3.637], [1.696, 5.723, 1.256], [4.621, 9.558, 1.986], [7.629, 4.964, 10.86], [7.67, 4.131, 7.667], [3.387, 7.989, 4.31], [0.159, 4.045, 5.986], [8.243, 9.489, 6.265], [3.197, 2.311, 10.533], [10.416, 5.347, 0.01], [4.624, 7.573, 9.679], [10.202, 1.246, 2.692]], "Sn": [[2.634, 6.728, 2.799], [6.648, 4.678, 3.722], [6.83, 2.254, 7.549], [6.233, 8.067, 2.256], [2.085, 1.181, 1.041], [4.351, 0.754, 9.834], [0.477, 7.142, 0.515], [3.014, 6.796, 8.611], [0.133, 10.892, 3.891], [8.772, 7.809, 7.263], [3.861, 3.453, 2.243], [5.93, 5.254, 7.226], [6.782, 10.419, 5.275], [5.768, 0.311, 2.03]]}}, "structure_relaxed_by_dft": {"cubic_cell_side_angstrom": 10.952, "positions_angstrom": {"Ga": [[9.906, 1.228, 9.967], [5.999, 8.541, 8.502], [3.836, 10.171, 7.268], [1.003, 4.477, 7.581], [8.838, 0.022, 1.96]], "In": [[0.739, 9.321, 8.924], [3.513, 8.635, 0.333], [3.831, 3.523, 8.878], [6.963, 2.833, 0.42], [9.026, 5.268, 1.635], [8.837, 2.476, 3.654], [4.491, 2.003, 5.189], [1.84, 1.549, 6.551], [9.533, 0.046, 6.874], [1.345, 7.779, 5.991], [1.167, 4.13, 4.036], [8.421, 8.913, 10.811], [9.076, 4.535, 9.369], [5.052, 7.541, 5.464], [5.717, 5.919, 10.89], [9.262, 4.919, 6.031], [1.096, 3.938, 10.838], [3.298, 10.028, 3.723], [10.188, 7.764, 3.771]], "O": [[7.882, 3.769, 5.005], [5.312, 0.216, 4.016], [10.354, 8.326, 10.274], [9.179, 6.916, 5.371], [7.827, 8.869, 8.832], [7.731, 3.765, 2.271], [0.83, 9.118, 4.528], [7.276, 9.763, 1.782], [2.515, 5.053, 9.561], [1.409, 6.285, 7.415], [4.942, 10.018, 8.975], [5.277, 5.003, 9.073], [4.154, 6.353, 6.989], [6.782, 7.71, 0.327], [5.368, 9.223, 6.64], [9.595, 9.714, 3.174], [2.539, 8.755, 7.558], [5.572, 2.254, 9.116], [8.306, 0.796, 5.011], [3.951, 1.405, 2.062], [3.167, 10.946, 5.62], [10.847, 0.242, 8.618], [10.174, 4.218, 3.253], [0.017, 3.686, 8.905], [2.484, 2.499, 4.688], [6.345, 8.638, 4.188], [0.122, 0.816, 5.673], [7.494, 1.332, 2.246], [9.244, 10.806, 0.163], [1.919, 7.845, 10.005], [3.217, 4.934, 3.485], [8.781, 2.645, 10.398], [5.246, 3.374, 6.707], [7.183, 6.312, 2.687], [0.472, 1.821, 0.022], [3.133, 0.741, 8.108], [5.984, 5.728, 5.219], [6.766, 7.072, 7.427], [9.854, 7.206, 1.826], [2.857, 10.607, 10.85], [1.034, 6.455, 4.178], [8.435, 1.255, 8.115], [10.609, 8.741, 7.201], [1.889, 3.106, 1.847], [1.74, 0.037, 2.706], [5.899, 0.883, 0.172], [2.436, 3.332, 7.384], [5.859, 0.858, 6.461], [4.476, 6.968, 1.637], [5.186, 4.073, 0.922], [9.464, 6.015, 7.887], [1.848, 8.28, 1.724], [5.321, 3.169, 3.626], [1.71, 5.711, 1.255], [4.608, 9.546, 1.979], [7.622, 4.986, 10.841], [7.672, 4.102, 7.653], [3.368, 7.985, 4.31], [0.154, 4.021, 5.961], [8.235, 9.46, 6.245], [3.178, 2.322, 10.527], [10.415, 5.344, 10.947], [4.622, 7.555, 9.661], [10.194, 1.255, 2.678]], "Sn": [[2.629, 6.722, 2.8], [6.63, 4.673, 3.7], [6.829, 2.226, 7.556], [6.224, 8.06, 2.251], [2.06, 1.181, 1.046], [4.329, 0.753, 9.829], [0.49, 7.129, 0.502], [3.007, 6.783, 8.591], [0.121, 10.876, 3.885], [8.767, 7.79, 7.26], [3.845, 3.444, 2.241], [5.928, 5.23, 7.207], [6.773, 10.4, 5.274], [5.758, 0.313, 2.042]]}}, "run_times": ["r²SCAN response to a field in our DFT code, 4 runs (102 atoms): 28 to 36 s each on one H100."]}